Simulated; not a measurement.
{"formula": "MgHfPt2", "space_group": "Fm-3m", "property": "phonon-limited electrical resistivity", "method": {"name": "An attempt at harmonic phonons and their coupling to the electrons by linear response in PBEsol, with spin–orbit coupling", "program": "dft", "known_error": "In our tests on 16 heavy metals it gave 0.6 to 1.3 times the measured resistivities, and typically 0.85 times."}, "notes": ["The second relaxation has no spin–orbit coupling.", "It's in PBEsol since we don't run r²SCAN's linear response with spin–orbit coupling."], "values": {"resistivity_300K_microohm_cm": null}, "structure": {"cell": {"a": 6.479}, "sites": [["Mg", "4a", 0, 0, 0], ["Hf", "4b", 0.5, 0.5, 0.5], ["Pt", "8c", 0.25, 0.25, 0.25]], "relaxed_in": "r²SCAN", "starting_structure": "a calculated one from the Alexandria database"}, "ground_state": {"method": "r²SCAN", "program": "dft", "energy_above_hull_meV_per_atom": 9, "magnetic_order": "none"}, "notes_on_the_results": {"notes": ["No value is given. In PBEsol it has an imaginary harmonic phonon, of 3.3i meV at q = (0.5, 0.5, 0) in the reciprocal axes of the cell that is given. The crystal may distort, or be held by its atoms' own motion, or the functional may be wrong. A mode this small can also come from too few k-points. In that phonon, Pt has 63% of the atoms' mean square displacement, Hf 21% and Mg 16%. Of the mean square motion between Pt and its nearest neighbours (Mg and Hf), 2% is along the bonds and the rest across them. There were 2 runs, in which the phonons' mesh, the k-points and the Fermi surface's mesh stood for supercells of the following widths. At 14, 41 and 100 Å, some phonons came out imaginary between the calculated wavevectors. At 18, 36 and 109 Å, a calculated phonon was imaginary, at 3.3i meV. For the linear response, the crystal was first relaxed again in PBEsol, where its volume is 1.3% smaller."]}, "run_times": {"this_property": ["PBEsol single point (4 atoms, 5×5×5 k-mesh): 4 s on 4 vCPUs (Intel Xeon).", "PBEsol relaxation, 2 runs (4 atoms): 8 s (8×8×8 k-mesh, 5 steps) and 14 s (15×15×15 k-mesh, 4 steps) on 4 vCPUs (Intel Xeon).", "PBEsol+SOC DFPT electron–phonon coupling with its ground state, Boltzmann resistivity and Eliashberg equations, completed despite an imaginary phonon (4 atoms, 9×9×9 k-mesh, 3×3×3 q-mesh, 22×22×22 fine k- and q-mesh): 29 min on 60 vCPUs (Intel Xeon).", "PBEsol+SOC DFPT electron–phonon coupling with its ground state, Boltzmann resistivity and Eliashberg equations, stopped early after an imaginary phonon (4 atoms, 8×8×8 k-mesh, 4×4×4 q-mesh): 3.3 min on 60 vCPUs (Intel Xeon).", "Together these used 33 vCPU-hours."]}}